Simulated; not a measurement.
{"conductor": "Ni (fcc)", "space_group": "Fm-3m (225)", "shape": "a free-standing (111) film", "atoms_in_the_bare_cut's_repeat": "Ni9", "nominal_thickness_nm_at_PBEsol's_lattice": 1.8, "series": ["The (111) films of Ni (fcc)", "Conductors' bare films of about 1.8 nm in thickness"], "about": "The ballistic conductance counts the channels that are open along the current, with the atoms at rest. It's the most that this perfect periodic structure could pass, with ideal contacts, and isn't a resistivity: a real line conducts far less once it's longer than a mean free path, and roughness can scatter its surface's states most.", "method": "Plane-wave PAW DFT in VASP, in PBEsol, r²SCAN and RPBE, at 450 eV, with the datasets Ni, about 15 Å of vacuum and no dipole correction. The structure is PBEsol's, and in r²SCAN and RPBE it's scaled evenly to that method's own bulk volume, without being relaxed again. The self-consistent run, which gives the work function, has a Gaussian smearing of 0.06 eV, and k-points that span 60 Å or more. In its fixed potential we took the bands and their slopes at 980 k-points in PBEsol, on a mesh that is 2 times as fine near the Fermi level. Our own script then continued each level linearly across its cell of that mesh, found the chemical potential at 300 K, and averaged the number of open channels over the electrons' energies. The bulk's values are calculated likewise, along the same direction. The nominal thickness is that of a layer that holds the conductor's atoms at the bulk's mean volume for an atom. The excess energy is at 0 K, over as much of the bulk crystal as its atoms make. 1 fΩ m² is 10⁻¹⁵ Ω m², and one quantum is 77.5 µS.", "structure_found_by": "It's a flat cut through the crystal. It keeps PBEsol's bulk lattice along its plane, in the shortest repeat. PBEsol relaxed all its atoms, both as cut and from a shaken start with no symmetry. The shaken one ended no lower, to within 5 meV, so PBEsol then relaxed the other. Longer repeats and other packings weren't searched, so it needn't be the lowest form, and a real film might reconstruct or break up. PBEsol's relaxation has 0.1 eV of smearing, and k-points that span 40 Å or more. With those it also tried a start with parallel moments and one with mixed signs. As in the bulk, it was relaxed with moments, and the lowest state was kept. The other methods start from its moments. Each method's final run also started from larger moments, whose state is taken, with no further relaxation, if it's over 3 meV lower. Another magnetic order may be lower still.", "tests": "Our sums gave free electrons' exact conductance within 1% in one, two and three dimensions, but they can miscount at a node or a small gap, usually upwards, unless the mesh there is very fine. Several metals' bulk conductances are within about 1% of those that a second code, our DFT code, gave by another method, and CoSi's and CuAl2's within 3%. A finer mesh moved most tested bulks' by at most about 1%. In seven films, of Cu, Ru, Mo, NiAl, MoP, CoSi and NbAs, a cutoff of 600 eV, 5 Å more vacuum, denser k-points or a finer mesh for the bands moved r²SCAN's conductance by at most 1.1%, its excess energy by 0.4% and its work function by 0.03 eV (0.7%). ", "lab_check": "The conductance hasn't been checked against measurements. The work functions missed our check, on 24 clean faces of ten elements, in films of 1.5 nm or more, against Derry, Kern and Worth's recommended values (as arXiv:1902.07811 quotes them). On average r²SCAN's were 0.28 eV (5.9%) off, PBEsol's 0.20 eV (4.2%) and RPBE's 0.41 eV (8.7%), mostly too low, where our mark was 5%. Their changes between faces were 38 to 43% off, against a mark of 35%, though about 89% had the right sign.", "results": {"PBEsol": {"ballistic_conductance_along": {"[10-1]": {"in_quanta_of_2e2_over_h_per_nm_of_width": 37.3, "per_area_of_the_cross_section_per_fOhm_m2": 1.61, "the_bulk's_per_fOhm_m2": 1.9, "over_the_bulk's": 0.845, "quanta_with_the_chemical_potential_shifted_by_eV": {"-0.2": 37.3, "-0.1": 37.6, "+0.1": 39.0, "+0.2": 35.5}, "percent_in_the_up_spin": 32, "conductivity_over_the_bulk's_if_all_states_had_one_lifetime": 0.812}, "[1-21]": {"in_quanta_of_2e2_over_h_per_nm_of_width": 35.7, "per_area_of_the_cross_section_per_fOhm_m2": 1.54, "the_bulk's_per_fOhm_m2": 1.9, "over_the_bulk's": 0.81, "quanta_with_the_chemical_potential_shifted_by_eV": {"-0.2": 35.7, "-0.1": 35.9, "+0.1": 37.3, "+0.2": 33.7}, "percent_in_the_up_spin": 32, "conductivity_over_the_bulk's_if_all_states_had_one_lifetime": 0.812}}, "density_of_states_at_the_chemical_potential_per_eV_and_atom_of_the_conductor": 1.71, "the_bulk's_density_of_states": 1.67, "work_function_eV": 5.21, "excess_energy_eV_per_atom": 0.165, "excess_energy_per_nominal_surface_J_m2": 2.29, "moments_in_the_atoms'_spheres_muB": {"least": 0.61, "most": 0.66, "sum": 5.75}}, "r²SCAN": {"lengths_scaled_by": 1.0049, "ballistic_conductance_along": {"[10-1]": {"in_quanta_of_2e2_over_h_per_nm_of_width": 35.2, "per_area_of_the_cross_section_per_fOhm_m2": 1.51, "the_bulk's_per_fOhm_m2": 1.7, "over_the_bulk's": 0.89, "quanta_with_the_chemical_potential_shifted_by_eV": {"-0.2": 33.5, "-0.1": 34.3, "+0.1": 36.1, "+0.2": 35.8}, "percent_in_the_up_spin": 37, "conductivity_over_the_bulk's_if_all_states_had_one_lifetime": 0.9}, "[1-21]": {"in_quanta_of_2e2_over_h_per_nm_of_width": 33.2, "per_area_of_the_cross_section_per_fOhm_m2": 1.42, "the_bulk's_per_fOhm_m2": 1.68, "over_the_bulk's": 0.847, "quanta_with_the_chemical_potential_shifted_by_eV": {"-0.2": 31.5, "-0.1": 32.2, "+0.1": 34.2, "+0.2": 34.0}, "percent_in_the_up_spin": 37, "conductivity_over_the_bulk's_if_all_states_had_one_lifetime": 0.9}}, "density_of_states_at_the_chemical_potential_per_eV_and_atom_of_the_conductor": 1.06, "the_bulk's_density_of_states": 1.2, "work_function_eV": 4.86, "excess_energy_eV_per_atom": 0.153, "excess_energy_per_nominal_surface_J_m2": 2.1, "moments_in_the_atoms'_spheres_muB": {"least": 0.72, "most": 0.8, "sum": 6.82}}, "RPBE": {"lengths_scaled_by": 1.026, "ballistic_conductance_along": {"[10-1]": {"in_quanta_of_2e2_over_h_per_nm_of_width": 36.0, "per_area_of_the_cross_section_per_fOhm_m2": 1.51, "the_bulk's_per_fOhm_m2": 1.74, "over_the_bulk's": 0.867, "quanta_with_the_chemical_potential_shifted_by_eV": {"-0.2": 35.8, "-0.1": 36.6, "+0.1": 37.7, "+0.2": 34.2}, "percent_in_the_up_spin": 33, "conductivity_over_the_bulk's_if_all_states_had_one_lifetime": 0.848}, "[1-21]": {"in_quanta_of_2e2_over_h_per_nm_of_width": 34.2, "per_area_of_the_cross_section_per_fOhm_m2": 1.44, "the_bulk's_per_fOhm_m2": 1.73, "over_the_bulk's": 0.829, "quanta_with_the_chemical_potential_shifted_by_eV": {"-0.2": 34.2, "-0.1": 34.9, "+0.1": 35.9, "+0.2": 32.2}, "percent_in_the_up_spin": 33, "conductivity_over_the_bulk's_if_all_states_had_one_lifetime": 0.848}}, "density_of_states_at_the_chemical_potential_per_eV_and_atom_of_the_conductor": 1.71, "the_bulk's_density_of_states": 1.73, "work_function_eV": 4.81, "excess_energy_eV_per_atom": 0.127, "excess_energy_per_nominal_surface_J_m2": 1.68, "moments_in_the_atoms'_spheres_muB": {"least": 0.66, "most": 0.7, "sum": 6.12}}}, "agreement_on_the_conductance_per_area": {"[10-1]": {"range_across_methods_as_percent_of_their_mean": 6, "it_is": "below the bulk's in every method"}, "[1-21]": {"range_across_methods_as_percent_of_their_mean": 8, "it_is": "below the bulk's in every method"}}, "inside_the_film": {"about": "In PBEsol. The shares of the conductance along [10-1] weigh each state by its projections on the atoms' spheres, which favour d orbitals.", "layers": 9, "spacings_of_the_top_layers_in_the_bulk_and_here_A": [[1.999, 1.973], [1.999, 1.998], [1.999, 2.002]], "percent_of_the_conductance_by_layer_from_the_top": [["Ni", 11.6], ["Ni", 10.8], ["Ni", 10.5], ["Ni", 11.2], ["Ni", 11.7], ["Ni", 11.2], ["Ni", 10.5], ["Ni", 10.8], ["Ni", 11.6]]}, "structure_in_PBEsol": {"repeat_A": [[2.4478, 0.0, 0.0], [1.2239, 2.1198, 0.0]], "currents'_directions": {"[10-1]": [1.0, 0.0, 0.0], "[1-21]": [0.0, -1.0, 0.0]}, "atoms_A": [["Ni", 2.448, 1.413, 7.524], ["Ni", 1.224, 0.707, 9.497], ["Ni", 0.0, 0.0, 11.495], ["Ni", 2.448, 1.413, 13.498], ["Ni", 1.224, 0.707, 15.5], ["Ni", 0.0, 0.0, 17.502], ["Ni", 2.448, 1.413, 19.505], ["Ni", 1.224, 0.707, 21.503], ["Ni", 0.0, 0.0, 23.476]], "their_moments_muB": [0.67, 0.66, 0.62, 0.61, 0.61, 0.61, 0.62, 0.66, 0.67]}, "run_times": ["PBEsol relaxation of a bulk crystal, in VASP, 2 runs (1 atoms): 11 to 24 s each on 16 vCPUs (AMD EPYC, Intel Xeon).", "PBEsol bands of a bulk crystal, in VASP (1 atoms): 44 s on 16 vCPUs (AMD EPYC).", "r²SCAN relaxation of a bulk crystal, in VASP, 2 runs (1 atoms): 54 to 55 s each on 16 vCPUs (AMD EPYC, Intel Xeon).", "r²SCAN bands of a bulk crystal, in VASP (1 atoms): 229 s on 16 vCPUs (AMD EPYC).", "RPBE relaxation of a bulk crystal, in VASP, 2 runs (1 atoms): 16 to 18 s each on 16 vCPUs (AMD EPYC, Intel Xeon).", "RPBE bands of a bulk crystal, in VASP (1 atoms): 101 s on 16 vCPUs (AMD EPYC).", "PBEsol relaxation of a film, in VASP, 3 runs (9 atoms): 145 to 664 s each on 16 vCPUs (AMD EPYC, Intel Xeon).", "PBEsol single point of a film, in VASP, 3 runs (9 atoms): 189 to 260 s each on 16 vCPUs (AMD EPYC, Intel Xeon).", "PBEsol bands of a film, in VASP (9 atoms): 1,753 s on 16 vCPUs (Intel Xeon).", "PBEsol single point of a bulk crystal, in VASP (1 atoms): 68 s on 16 vCPUs (AMD EPYC).", "r²SCAN bands of a film, in VASP (9 atoms): 5,224 s on 16 vCPUs (AMD EPYC).", "r²SCAN single point of a film, in VASP (9 atoms): 986 s on 16 vCPUs (Intel Xeon).", "r²SCAN single point of a bulk crystal, in VASP (1 atoms): 268 s on 16 vCPUs (AMD EPYC).", "RPBE bands of a film, in VASP (9 atoms): 1,621 s on 16 vCPUs (AMD EPYC).", "RPBE single point of a film, in VASP (9 atoms): 529 s on 16 vCPUs (Intel Xeon).", "RPBE single point of a bulk crystal, in VASP (1 atoms): 100 s on 16 vCPUs (AMD EPYC)."]}